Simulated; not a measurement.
{"formula": "CsTi2Cl7", "space_group": "P2_1/m", "property": "lattice thermal conductivity", "of": {"temperature_K": 300}, "method": {"name": "the phonons' Boltzmann equation with three-phonon, four-phonon and isotope scattering but none by spins, and wave-like tunnelling between branches, on forces from r²SCAN+U+rVV10", "program": "The DFT code, phono3py 4.13 and FourPhonon 1.3, with our own scripts for the force constants", "known_error": "In our test of r²SCAN near 300 K on 44 crystals that are bonded in three dimensions, it lay typically 13% above single crystals' measured values and 50% above polycrystals', and one in ten was off by a factor of 2. None of those was a metal or a magnet, or held hydrogen."}, "notes": ["The crystal is taken as perfectly ordered, and any mixing of its elements on one kind of site, as in a solid solution, would usually lower the conductivity, and greatly if their masses differ widely.", "The conductivity is a mean over directions, for the perfect lattice as it is at 0 K, whether or not that survives to this temperature.", "The force constants were fitted to the forces in 70 randomly displaced supercells, with Born charges found by perturbation theory with PBEsol+U, on the crystal as relaxed in that, with a U of 4 eV on Ti.", "The forces are those of the antiferromagnetic state that was calculated, at 0 K. Heat that the spins carry is left out, and so is their scattering of phonons. That scattering would lower the lattice's part, above all where the spins are disordered. In our test at 300 K, MnF₂, MnO and MnTe, and NiO and Fe₂O₃ with a U, came out at 0.7 to 1.4 times their measured conductivities, but Cr₂O₃ at 3.4 times.", "The strongest bonds set the cubic forces' share, which says little of a loosely held atom.", "The carriers' medians are weighted by the heat that each mode carries, and that of the free path needn't be the product of the other two. These medians follow whichever modes still carry the heat, so more scattering can raise them.", "The carriers' speed along a direction is only its part that way, and the figures that name no direction are of the mean.", "Branches are counted from the lowest at each wavevector.", "The phonons' mesh has 315 wavevectors, and a listed mode's share of the heat is that of all its equivalent wavevectors together. The modes nearest Γ also stand for the longer waves that the mesh misses, so their shares, and those of the lowest frequencies, depend on the mesh.", "Tunnelling between branches is in the conductivity, and is left out of the shares of the heat and of the medians.", "An element's sites are numbered in the order in which the structure lists them.", "The heat capacity and the diffusivity too are the vibrations' alone.", "Wavevectors q are in the reciprocal axes of the conventional cell.", "The remaining notes are on the crystal's structure and ground state.", "In our tests on five chlorides and bromides, the gap in r²SCAN with a U was up to 1.5 eV too narrow.", "r²SCAN+U+rVV10 can choose the wrong magnetic order, or give one to a crystal that really has none.", "A U can give moments to a compound with one d electron that really has none, as it does the metal SrVO₃, and VO₂, whose ions really pair."], "caution": "The crystal's structure or ground state is in some doubt; see the notes after the results.", "structure": {"cell": {"a": 6.27, "b": 11.711, "c": 7.209, "beta": 90.96}, "sites": [["Cs", "2e", 0.0585, 0.25, 0.3627], ["Ti", "4f", 0.4054, 0.1102, 0.8546], ["Cl", "2e", 0.1062, 0.25, 0.8644], ["Cl", "2e", 0.5621, 0.25, 0.6363], ["Cl", "2e", 0.5544, 0.25, 0.0891], ["Cl", "4f", 0.2503, 0.004, 0.6264], ["Cl", "4f", 0.2647, 0.5006, 0.1132]], "relaxed_in": "r²SCAN+U+rVV10 (U = 1.4 eV on Ti)", "starting_structure": "a calculated one from the Materials Project"}, "values": {"conductivity_W_per_m_K": 0.77, "conductivity_by_axis_W_per_m_K": {"a": 0.46, "b": 1.3, "c": 0.58}, "principal_conductivities_W_per_m_K": [0.43, 0.62, 1.3], "isotopically_pure_conductivity_W_per_m_K": 0.79, "conductivity_in_100_nm_grains_W_per_m_K": 0.69, "conductivity_by_axis_within_one_100_nm_grain_W_per_m_K": {"a": 0.39, "b": 1.2, "c": 0.5}, "frequency_below_which_heat_is_carried_in_100_nm_grains_cm-1": {"50%": 38, "90%": 296}, "percent_of_heat_by_the_lowest_three_branches_in_100_nm_grains": 52, "lattice_thermal_diffusivity_mm2_per_s": 0.53, "isochoric_heat_capacity_MJ_per_m3_K": 1.45, "heat_carriers": {"median_free_path_nm": 7.5, "median_speed_km_per_s": 1.6, "median_lifetime_ps": 5.2, "percent_of_heat_capacity_that_carries_half_the_heat": 1.6}, "heat_carriers_along_the_best_direction": {"median_speed_km_per_s": 1.3, "median_lifetime_ps": 2.6, "percent_of_heat_capacity_that_carries_half_the_heat": 2.6}, "heat_carriers_along_the_worst_direction": {"median_speed_km_per_s": 1.1, "median_lifetime_ps": 7.2, "percent_of_heat_capacity_that_carries_half_the_heat": 0.39}, "frequency_below_which_heat_is_carried_cm-1": {"50%": 33, "90%": 289}, "percent_of_heat_by_frequency_cm-1": {"0 to 50": 65, "50 to 100": 12, "100 to 150": 4, "150 to 200": 3, "200 to 250": 0, "250 to 300": 8, "300 to 350": 5, "over 350": 3}, "percent_of_heat_by_branch": {"1": 18, "2": 20, "3": 20, "4": 4, "5": 3, "6": 1, "7 to 60": 35}, "modes_that_carry_the_most_heat": [{"branch": 3, "at": "q = (0, 1/5, 0)", "equivalent_wavevectors": 2, "frequency_cm-1": 22, "speed_km_per_s": 3.6, "lifetime_ps": 17, "percent_of_heat": 2.9}, {"branch": 3, "at": "q = (1/9, 0, 0)", "equivalent_wavevectors": 2, "frequency_cm-1": 17, "speed_km_per_s": 2.9, "lifetime_ps": 20, "percent_of_heat": 2.3}, {"branch": 3, "at": "q = (0, 1/5, 1/7)", "equivalent_wavevectors": 4, "frequency_cm-1": 28, "speed_km_per_s": 3.1, "lifetime_ps": 9.1, "percent_of_heat": 2.2}, {"branch": 3, "at": "q = (1/9, 1/5, 0)", "equivalent_wavevectors": 4, "frequency_cm-1": 26, "speed_km_per_s": 3.1, "lifetime_ps": 9.2, "percent_of_heat": 2.1}, {"branch": 3, "at": "q = (0, 0, 1/7)", "equivalent_wavevectors": 2, "frequency_cm-1": 20, "speed_km_per_s": 2.9, "lifetime_ps": 14, "percent_of_heat": 1.9}, {"branch": 2, "at": "q = (1/9, 1/5, 0)", "equivalent_wavevectors": 4, "frequency_cm-1": 17, "speed_km_per_s": 2.0, "lifetime_ps": 17, "percent_of_heat": 1.6}, {"branch": 1, "at": "q = (0, 0, 1/7)", "equivalent_wavevectors": 2, "frequency_cm-1": 11, "speed_km_per_s": 1.6, "lifetime_ps": 36, "percent_of_heat": 1.6}, {"branch": 2, "at": "q = (0, 1/5, 0)", "equivalent_wavevectors": 2, "frequency_cm-1": 10, "speed_km_per_s": 1.8, "lifetime_ps": 37, "percent_of_heat": 1.6}], "heat_capacity_weighted_anharmonic_linewidth_percent_of_frequency": 3.3, "cubic_forces_at_classical_thermal_displacements_percent_of_harmonic": 21, "four_phonon_percent_of_heat_carrying_phonons_scattering": 14, "tunnelling_percent_of_conductivity": 19}, "ground_state": {"method": "r²SCAN+U+rVV10", "program": "dft", "energy_above_hull_meV_per_atom": 7, "magnetic_order": "antiferromagnetic"}, "notes_on_the_results": {"notes": ["The direction of the lowest principal value lies 25° from a.", "The conductivity would be 15% higher without four-phonon scattering, and unchanged in the relaxation-time approximation.", "Our own correction for the longest sound waves, which phono3py's mesh samples poorly, gives 10% of the conductivity.", "The grains' walls are taken to scatter every phonon. The conductivity in grains includes 0.14 W/(m K) of tunnelling, which was calculated again with the walls' scattering added to the modes' widths. The values by axis within one grain include tunnelling.", "Tunnelling isn't calculated again for the mean values without four-phonon scattering and with one isotope of each element, but is held at 0.14 W/(m K).", "By the fitted force constants, the lowest optical mode at Γ is 42 cm⁻¹, with 76% of its kinetic energy on Cl (36% on Cl5 and 30% on Cl4) and 15% on Ti; and the lowest mode of the waves that double the cell, at q = (0, 1/2, 0), is 23 cm⁻¹, moving the atoms mostly along c, with 49% of its kinetic energy on Cl (16% on Cl4 and 14% on Cl5), 35% on Cs and 17% on Ti. Under 40 cm⁻¹ the fit can be off by tens of cm⁻¹, and can hide a weak instability. A mode can be low because its atoms are heavy, so these shares needn't show which atom is held most loosely.", "A separate calculation of its harmonic spectrum, by frozen waves, found no imaginary mode at its own wavevectors.", "The remaining notes are on the crystal's structure and ground state.", "The crystal lies 7 meV per atom above another structure of this formula, a measured one (COD 1540763) in space group P2/c."]}, "run_times": {"this_property": ["Drawing of randomly displaced supercells: 1 s on 4 vCPUs (AMD EPYC).", "r²SCAN+U+rVV10 single point, 74 runs (spin-polarised): from 45 s (60 atoms, 6 k-points) to 6.9 min (100 atoms, 2×2×2 k-mesh) on 16 vCPUs, summing to 2.6 h.", "PBEsol+U single point, 4 runs (20 atoms, spin-polarised): from 23 s (12 k-points, light settings) to 39 s (16 k-points) on 4 vCPUs (Intel Xeon), summing to 2.0 min.", "PBEsol+U single point (20 atoms, 72 k-points, spin-polarised): 32 s on 16 vCPUs (Intel Xeon).", "PBEsol+U search for the lowest filling of the orbitals, 2 runs (20 atoms, 6 k-points, spin-polarised, light settings): 25 s to 1.8 min each on 4 vCPUs (Intel Xeon).", "PBEsol+U relaxation (20 atoms, 16 k-points, spin-polarised, 6 steps): 42 s on 16 vCPUs (Intel Xeon).", "PBEsol+U single point with band energies, 3 runs (20 atoms, 72 k-points, spin-polarised): from 30 s (bands at 17 k-points) to 1.7 min (bands at 42 k-points) on 16 vCPUs (Intel Xeon), summing to 2.8 min.", "PBEsol+U DFPT permittivity and Born charges with their ground state (20 atoms, 36 k-points, 144-point k-mesh for the field's response in a reduced basis, spin-polarised): 4.4 min on 16 vCPUs (Intel Xeon).", "phono3py and FourPhonon, phonon Boltzmann transport with three-phonon scattering and randomly sampled four-phonon processes, after a fit of force constants to given forces (20 atoms, 315 three-phonon q-points): 6.5 min on 16 vCPUs (AMD EPYC).", "Together these used 46 vCPU-hours."]}}